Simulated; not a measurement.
{"formula": "HfO2", "space_group": "Pca2_1", "property": "point defect", "of": {"defect": "Mg on Hf's site"}, "method": {"name": "HSE06 supercell at one k-point, with the atoms relaxed from where r²SCAN left them after a search in PBEsol, and corrected for its size, with r²SCAN's changes of energy in a larger supercell of 192 atoms", "program": "VASP 6.6.1, with our DFT code for the band gap and the permittivities, and pydefect 0.10.1 for the correction", "known_error": "This sort of defect wasn't checked systematically, but donors' levels deeper than 0.1 eV were 0.3 eV from measured ones on average, and anion vacancies' 0.5 eV; those tests had no larger supercell and no relaxation in the hybrid. This method failed a later check on impurities of many sorts, though it would have passed without the cases in Ge. It missed 11 of 52 measured levels, and we allowed at most a fifth. With each missed one put at a band edge, it was off by 17% of the gap on average, and a guess of mid-gap by 24%. That leaves out 54 more, which it hadn't settled or hadn't been run for. Of the 33 in hosts other than Ge it missed 2, and was off by 9%, against that guess's 24%."}, "notes": ["Charges from +2 to −2 were calculated, in a supercell of 96 atoms whose images lie 10.5 Å apart. There, at one mean-value k-point, away from Γ, VASP relaxed 49 defect structures with PBEsol, and then, with r²SCAN, the best at each charge that the defect held. A relaxation stops, often at its first step in the second functional, once it is predicted to gain under 4 meV more in the first or 8 meV in the second, and that gain is counted. One that runs out of steps may have up to 50 meV left. The size correction (after Kumagai and Oba) uses a static permittivity of 19 to 24 by axis.", "VASP then relaxed the perfect cell and five of the defect's structures in HSE06, on the same lattice. The perfect cell's atoms moved by up to 0.01 Å, which gained 0.02 eV, and the defect's structures were given the same moves beforehand. The valence-band top is the perfect cell's highest level, moved by r²SCAN's step from its k-point to the true top, and the gap of 6.1 eV is HSE06's by our DFT code. These values leave out spin–orbit coupling, which narrows the ground state's gap by 0.05 eV.", "This Mg has no valence electron left to give once the defect's charge is −2, so at 0 the further holes are on the host's atoms, some of which may have formed a new bond. Only the nearest neighbours are listed, so longer bonds may be left out.", "The remaining notes are on the crystal's structure and ground state.", "The gap in r²SCAN is typically 20 to 30% too narrow, by our tests."], "caution": "Some of these results are doubtful; see the notes after them.", "values": {"host_band_gap_eV": 6.08, "stable_charges": [1, 0, -2], "transition_levels": [{"charges": "+1/0", "above_valence_band_eV": 0.83, "below_conduction_band_eV": 5.25}, {"charges": "0/-2", "above_valence_band_eV": 1.35, "below_conduction_band_eV": 4.74}]}, "structure": {"cell": {"a": 5.247, "b": 5.031, "c": 5.06}, "sites": [["Hf", "4a", 0.0325, 0.233, 0], ["O", "4a", 0.133, 0.43, 0.3602], ["O", "4a", 0.2321, 0.9611, 0.7499]], "relaxed_in": "r²SCAN", "starting_structure": "a calculated one from the Materials Project"}, "ground_state": {"method": "r²SCAN", "program": "our DFT code", "energy_above_hull_meV_per_atom": 20, "magnetic_order": "none"}, "notes_on_the_results": {"notes": ["With r²SCAN, VASP also relaxed the states that are stable or nearly so in a larger supercell, of 192 atoms whose images lie 14.3 Å apart, and corrected them likewise. That changed their energies by +0.06 eV at +2, −0.09 eV at +1, −0.02 eV at 0, +0.02 eV at −1 and +0.03 eV at −2. HSE06 wasn't run in that cell, and its energies at those charges are given the same changes.", "As the Fermi level rises through the gap, the defect's charge goes from +1 to 0, then −2. (+1/0) lies 0.83 eV above the valence-band top and 5.25 eV below the conduction-band bottom. (0/−2) lies 1.35 eV above the valence-band top and 4.74 eV below the conduction-band bottom. It takes more than one electron at once (negative U), and there the charge −1 lies 0.30 eV higher.", "Counting from the valence-band top, the study from r²SCAN's energies, in the same gap, has (0/−2) at 1.21 eV.", "At a charge of −2, it has 7 O at 2.06 to 2.51 Å, where Hf had 7 O at 2.03 to 2.25 Å. At a charge of 0, it has 7 O at 1.98 to 2.42 Å, where Hf had 7 O at 2.03 to 2.25 Å, and lies 0.3 Å off the site, and one O atom has moved 1.0 Å off its site. At a charge of +1, with one unpaired electron and 72% of the atoms' spin on one O, it has 7 O at 1.97 to 2.36 Å, where Hf had 7 O at 2.03 to 2.25 Å, and lies 0.3 Å off the site, and one O atom has moved 1.0 Å off its site.", "The defect's own relaxation in HSE06 gained 0.19 eV at +2, 0.57 eV at +1, 0.04 eV at 0, 0.05 eV at −1 and 0.01 eV at −2.", "The following capture's numbers are only for information, and aren't settled, since one of its two states isn't counted as stable. At a charge of 0 the defect can capture an electron from the conduction-band bottom, which frees 4.44 eV. The atoms then move, by 5.7 amu^½ Å in mass-weighted distance, and give 4.10 eV to phonons, so the emission peaks at 0.34 eV. Of that relaxation, 0.31 eV is the correction for the cell's size, mostly for the ions' polarisation beyond it. The motion and its forces are only those within the cell. By the forces that set off that motion, the phonons' mean energy is 61 meV, and so the Huang–Rhys factor is 67. That makes the band 1.18 eV wide at half its height in the cold, and 1.29 eV at 300 K. The two states' parabolas cross 0.01 eV up, which is the classical barrier to capture without light. Any error in HSE06's gap passes into these energies. This capture is at the level (0/−1), 1.64 eV above the valence-band top and 4.44 eV below the conduction-band bottom. That isn't among the levels above, since the state at a charge of −1 misses being stable by 0.30 eV where it comes nearest. In that state, with one unpaired electron and 75% of the atoms' spin on one O, it has 6 O at 2.10 to 2.23 Å, where Hf had 7 O at 2.03 to 2.25 Å.", "The study in r²SCAN doesn't count a charge of +1, since a carrier is too loosely held there. By that study one hole traps itself in the perfect crystal, and gains 0.56 eV. So the last hole may belong or pass to the host, and that charge may not be stable. HSE06 often makes so wide a gap too narrow, by a few tenths of an eV or, in the widest, by over 2 eV, so levels may lie further from one edge or both than is given, and one just inside the true gap may be missed.", "The remaining notes are on the crystal's structure and ground state.", "The crystal lies 20 meV per atom above another structure of this formula, a measured one (COD 1528988) in space group P2_1/c."]}, "run_times": {"this_property": ["Our DFT code, r²SCAN single point (12 atoms, 96 k-points): 13 s on 4 vCPUs (AMD EPYC).", "Our DFT code, HSE06 single point with band energies (12 atoms, 36 k-points, bands at 10 k-points): 60 s on 16 vCPUs (AMD EPYC).", "Our DFT code, r²SCAN single point with band energies (12 atoms, 128 k-points, bands at 4 k-points): 17 s on 4 vCPUs (AMD EPYC).", "Our DFT code, r²SCAN DFPT Γ-point phonons, permittivity and Born charges with their ground state (12 atoms, 96 k-points, further k-points of its own for the field's response): 32 s on 16 vCPUs (AMD EPYC).", "pydefect, finite-size charge corrections, 43 runs: 2 to 4 s each on 4 vCPUs, summing to 2.0 min.", "Its runs, timed or not, include those on the perfect crystal, and the semilocal search for the defect's structures."]}}